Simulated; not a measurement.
{"formula": "Zr9V4S", "space_group": "Cmcm", "property": "magnetic ground state among collinear orders", "method": {"name": "r²SCAN", "program": "dft", "known_error": "On metals of V to Ni other than oxides and halides in our tests, it told rightly whether a magnet has a net moment or is an antiferromagnet in 82 of 96, made strong magnets' net moments 14% too large on average, and gave moments to 13 of 22 that have no magnetic order. Its competing phases and elements may have used one too. Put on one zero, their energies agreed within 0.13 meV per atom in nine of ten, but about one magnetic run in fifty ended in another state."}, "notes": ["The moments are spins alone, and a site's is that within a sphere whose radius is about 0.4 of its atom's shortest bond.", "A label such as Zr1 counts that element's sites, in the structure's order.", "r²SCAN can give a metal moments that are too large, or that the real one lacks, and can choose the wrong order."], "caution": "Some of these results are doubtful; see the notes after them.", "values": {"magnetic_order": "antiferromagnetic", "kind_of_order_is_decided_in_this_method": false, "net_moment_μB_per_formula_unit": 0.0, "site_moments_μB": {"Zr1": [0.11, -0.11], "Zr3": [0.11, -0.11], "V1": [0.57, -0.57], "V2": [1.14, -1.14], "V3": [1.24, -1.24]}, "list_of_orders": [{"order": "the ground state's order (spins opposed in 2/3 of the V–V pairs at 2.67 Å, 2/3 at 2.75 Å, 2/3 at 4.58 Å and none at 5.90 Å)", "energy_meV_per_magnetic_atom": -3.9}, {"order": "spins opposed in 2/3 of the V–V pairs at 2.67 Å, 2/3 at 2.75 Å, 2/3 at 4.58 Å and 2/3 at 5.90 Å", "energy_meV_per_magnetic_atom": -0.9}, {"order": "spins opposed in 2/3 of the V–V pairs at 2.67 Å, 2/3 at 2.75 Å, 1/3 at 4.58 Å and 2/3 at 5.90 Å", "energy_meV_per_magnetic_atom": -0.4}, {"order": "spins opposed in all of the V–V pairs at 2.67 Å, none at 2.75 Å, none at 4.58 Å and none at 5.90 Å", "energy_meV_per_magnetic_atom": 0}]}, "structure": {"cell": {"a": 8.376, "b": 15.443, "c": 8.609}, "sites": [["Zr", "4c", 0, 0.4458, 0.25], ["Zr", "8f", 0, 0.194, 0.5391], ["Zr", "8g", 0.1947, 0.2681, 0.25], ["Zr", "16h", 0.1984, 0.4045, 0.5568], ["V", "4a", 0, 0, 0], ["V", "4c", 0, 0.1008, 0.25], ["V", "8g", 0.1631, 0.9488, 0.25], ["S", "4c", 0, 0.6842, 0.25]], "relaxed_in": "r²SCAN", "starting_structure": "a calculated one from the Materials Project"}, "ground_state": {"method": "r²SCAN", "program": "dft", "energy_above_hull_meV_per_atom": 44}, "notes_on_the_results": {"notes": ["By their coarse meshes of k-points, the list's energies can be several meV off.", "The crystal's relaxation began in space group P6_3/mmc with 28 atoms in the primitive cell, and didn't keep that symmetry.", "The magnetic order is undecided, since the lowest states are too close to rank with confidence. One of them has a net moment of 1.2 μB per formula unit, and the values are for another. Spins are opposed in all of the V1–V3 pairs at 2.67 Å and in all of the V2–V3 pairs at 2.72 Å. The spins form alternating (100) layers, 1.5 Å apart. In the usual hexagonal axes of the undistorted crystal, they are (110) layers.", "This is the lowest state found from 25 collinear starts. The list's distances and energies, per V, are from rougher runs with fewer k-points, on the structure relaxed from parallel spins. With the two compared states relaxed and with the full k-points, this state lies 12.2 meV per V below the state that parallel spins led to. Some spins of a parallel start turned over by themselves, so there is no relaxed parallel state to compare with. The list leaves out further states, from +1.6 up."]}}